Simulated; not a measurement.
{"formula": "Cs2Li2NiF6", "space_group": "C2/m", "property": "Bader charges", "method": {"name": "r²SCAN+U (U = 2.4 eV on Ni), with Bader's analysis of the density", "program": "our DFT code", "known_error": "In our tests on over 100 crystals, our DFT code's and VASP's mean charges of an element differed by 0.01 e in the median, and by about 0.3 e at most, in perchlorates, where our DFT code's match a calculation with all the electrons."}, "notes": ["A Bader charge is not an oxidation state: in a salt it's usually smaller, and in an alloy it also counts how the atoms share the space.", "Our own script averages the atoms' charges, and gives any maximum of the density on a bond between two like atoms of a non-metal or metalloid to those atoms.", "The remaining notes are on the crystal's structure and ground state.", "In our tests on five chlorides and bromides, the gap in r²SCAN with a U was up to 1.5 eV too narrow. We have tested no fluoride, whose gap may be several eV too narrow.", "r²SCAN+U can choose the wrong magnetic order, or give one to a crystal that really has none."], "caution": "The crystal's structure or ground state is in some doubt; see the notes after the results.", "structure": {"cell": {"a": 10.398, "b": 6.013, "c": 7.163, "beta": 133.24}, "sites": [["Cs", "4i", 0.228, 0, 0.7203], ["Li", "4i", 0.4934, 0, 0.3265], ["Ni", "2a", 0, 0, 0], ["F", "4i", 0.3005, 0, 0.3071], ["F", "8j", 0.0055, 0.2344, 0.8071]], "relaxed_in": "r²SCAN+U (U = 2.4 eV on Ni)", "starting_structure": "a calculated one from the Alexandria database"}, "values": {"mean_charges_e": {"Cs": 0.9, "Li": 0.91, "Ni": 1.5, "F": -0.85}, "mean_basin_volumes_Å3": {"Cs": 29.4, "Li": 3.0, "Ni": 9.4, "F": 14.8}}, "ground_state": {"method": "r²SCAN+U", "program": "our DFT code", "energy_above_hull_meV_per_atom": 64, "magnetic_order": "ferromagnetic", "kind_of_order_is_decided_in_this_method": false}, "notes_on_the_results": {"notes": ["The remaining notes are on the crystal's structure and ground state.", "The magnetic order is undecided, since the lowest states are too close to rank with confidence.", "The gap depends on the order: in r²SCAN+U and on the same k-points, another state, with opposed spins and no net moment, has a gap that is 0.09 eV wider."]}, "run_times": {"this_property": ["Our DFT code, r²SCAN+U single point with Bader charges (11 atoms, 6×6×6 k-mesh, spin-polarised): 28 s on 16 vCPUs (Intel Xeon)."]}}